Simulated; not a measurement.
{"formula": "La2Al3Ge4", "space_group": "Cmce", "property": "surface energy and work function", "of": {"face": "(0 1 0)", "termination": "half a plane of Al, with Ge at 0.75 Å beneath it as cut"}, "method": {"name": "r²SCAN on a slab", "program": "dft", "known_error": "In our r²SCAN tests, work functions were 0.2 eV too low on average and up to 0.7 (37 faces of 16 crystals), and five elements' mean surface energies within 21% of measurement; compounds' are untested."}, "notes": ["The surface stress is rough: in our test on one face of a metal, it went from 0.8 to 1.9 N/m with the mesh and the thickness.", "The cut leaves half of one plane on each side, and a face that ends in a whole plane can have very different values.", "The slab is bare and stoichiometric. A learned potential (PET-OMat) chose its cut and starting positions, from which r²SCAN relaxed it. A reconstruction may have been missed, and no other thickness was tried."], "values": {"surface_energy_J_per_m2": 0.92, "work_function_eV": 4.37, "tensile_surface_stress_averaged_over_directions_N_per_m": 1.0, "outer_atoms_move_out_from_slab_middle_A": {"Al": -0.35}}, "structure": {"cell": {"a": 6.177, "b": 15.17, "c": 8.002}, "sites": [["La", "8f", 0, 0.1136, 0.4169], ["Al", "4a", 0, 0, 0], ["Al", "8e", 0.25, 0.2843, 0.25], ["Ge", "8e", 0.25, 0.4505, 0.25], ["Ge", "8f", 0, 0.1878, 0.053]], "relaxed_in": "r²SCAN", "starting_structure": "a calculated one from the Materials Project", "slab": {"atoms": 36, "thickness_A": 15.2, "surface_cell": {"a": 6.18, "b": 8.0, "gamma": 90.0}}}, "ground_state": {"method": "r²SCAN", "program": "dft", "energy_above_hull_meV_per_atom": 41, "magnetic_order": "none"}, "notes_on_the_results": {"notes": ["The cut breaks 16.2 La–Ge (3.21 Å), 12.1 Al–Ge (2.64 to 2.88 Å), 8.1 La–Al (3.60 Å) and 4.0 La–La (3.69 Å) bonds per nm², for the two new faces together.", "Another cut of this face gives 1.05 J/m², as the mean of its two sides."]}, "run_times": {"this_property": ["The learned potential PET-OMat, first guess at the structure, which DFT may not use (18 atoms): 8 s on 4 vCPUs (AMD EPYC).", "The learned potential PET-OMat, screening and relaxations of candidate slabs, 3 runs (at most 112 atoms): from 70 s (1 face) to 5.0 min (14 faces) on 16 vCPUs, summing to 7.9 min.", "r²SCAN relaxation in a fixed cell, 5 runs (cell with vacuum): from 39 s (36 atoms, 30 k-points, 5 steps) to 2.5 min (90 atoms, 12 k-points, 6 steps) on 16 vCPUs (AMD EPYC), summing to 7.8 min.", "r²SCAN single point, 9 runs: from 24 s (18 atoms, 567 k-points) to 2.5 min (90 atoms, 24 k-points, cell with vacuum) on 16 vCPUs (AMD EPYC), summing to 11 min.", "Together these used 7.0 vCPU-hours.", "These runs were for 5 cuts of its faces together."]}}